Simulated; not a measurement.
{"formula": "Sr4Ir2Ga3", "space_group": "C2/m", "property": "orbital make-up of the electronic states", "method": {"name": "r²SCAN, with Löwdin's projections of the states", "program": "our DFT code", "known_error": "In our tests on 61 crystals, our DFT code and VASP agreed within 0.05 eV on a centre and 1 point on a share nine times in ten, but another choice of orbitals often changes a share by 10 to 60% of itself, and typically moves a centre by 0.1 eV, or by 0.3 for an early metal's d and 0.7 for a metal's p."}, "notes": ["Our DFT code projects the states on free atoms' orbitals, made orthogonal by Löwdin's method, and our own script averages over energy, so counts and shares are approximate.", "A shell's centre is the mean energy of the middle 80% of its filled states, over all its element's atoms, and its marks are the means around their 10% and 90% points. Its count includes its share of the bonds, so a formally empty shell has one too.", "Energies are from the Fermi level, and states are counted down to −12 eV, or −17 for Ga 4s and Ga 4p. A shell may have gaps between its marks, so its centre is a mean and needn't be a level. Weight in a distant band can pull a mark far out, and the centre too.", "Densities of states are of both spins, and are converged to about 5%, except beside narrow peaks and in dips. Those at the Fermi level are averaged over about 0.1 eV, so beside a steep edge they take in its tail.", "The rest of the states lies in shells that aren't named, such as most elements' outer s, or in no orbital, as between the atoms. Most metals' empty p shells aren't projected on, so their neighbours' counts and shares take in part of that weight.", "The empty d shell of Sr is projected on for the shares, and not for the counts.", "The d shell of Sr is wide enough to take in part of the neighbours' states, so its weight at the Fermi level can be too high.", "These states are calculated without spin–orbit coupling, which would split Ir 5d."], "structure": {"cell": {"a": 16.695, "b": 4.043, "c": 7.517, "beta": 108.89}, "sites": [["Sr", "4i", 0.2286, 0, 0.1878], ["Sr", "4i", 0.4231, 0, 0.6134], ["Ir", "4i", 0.4158, 0, 0.0541], ["Ga", "2a", 0, 0, 0], ["Ga", "4i", 0.0998, 0, 0.7583]], "relaxed_in": "r²SCAN", "starting_structure": "a calculated one from the Alexandria database"}, "values": {"filled_shells": {"Ir 5d": {"electrons_per_atom": 8.3, "centre_eV": -2.42, "lower_mark_eV": -4.0, "upper_mark_eV": -1.1}, "Ga 4s": {"electrons_per_atom": 1.4, "centre_eV": -6.31, "lower_mark_eV": -8.6, "upper_mark_eV": -2.0}, "Ga 4p": {"electrons_per_atom": 2.6, "centre_eV": -2.44, "lower_mark_eV": -5.5, "upper_mark_eV": -0.4}}, "states_at_the_fermi_level_per_eV_per_atom": 0.51, "mean_states_per_eV_per_atom_in_ranges_from_the_fermi_level": {"−1.5 to 0 eV": 0.57, "−0.3 to 0 eV": 0.61, "0 to 0.3 eV": 0.48, "0 to 1.5 eV": 0.61}, "shares_at_the_fermi_level_percent": {"Sr 4d": 40, "Ga 4p": 28, "Ir 5d": 17, "Ga 4s": 2, "the rest": 12}, "states_at_the_fermi_level_per_eV_per_atom_of_its_element": {"Sr 4d": 0.46, "Ir 5d": 0.39, "Ga 4s": 0.035, "Ga 4p": 0.42}}, "ground_state": {"method": "r²SCAN", "program": "our DFT code", "energy_above_hull_meV_per_atom": 58, "magnetic_order": "none"}, "notes_on_the_results": {"notes": ["Within 1.5 eV of the Fermi level the density of states, per eV and atom and averaged over about 0.1 eV, is highest (0.93) at the upper end of that range. Within 1.5 eV of the Fermi level it is lowest (0.38) at +0.50 eV."]}, "run_times": {"this_property": ["Our DFT code, r²SCAN single point with density of states, 2 runs (9 atoms, 405 k-points, 2,601-point k-mesh for the density of states): 61 to 63 s each on 16 vCPUs (AMD EPYC).", "Of these, the runs added for the analysis of the shells (methods run: r²SCAN) used 17 vCPU-minutes.", "Of these, the runs added for the analysis of the Fermi level (methods run: r²SCAN) used 16 vCPU-minutes.", "A calculation may also rest on runs that weren't added for it."]}}